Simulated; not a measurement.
{"formula": "C6H4Br2S", "space_group": "P2_1/c", "property": "electric field gradients and quadrupole couplings", "method": {"name": "r²SCAN+rVV10", "program": "dft", "known_error": "In our tests on 74 crystals, 83 quadrupole couplings of various elements lay typically 10% from the measured ones, and within 25% four times in five, though small ones can be far off."}, "notes": ["The gradients are for atoms at rest. Vzz is the tensor's principal value of largest size. A coupling is the size of eQVzz/h, for the isotope's tabulated quadrupole moment Q (Stone, IAEA, INDC(NDS)-0833, 2021). A site's number counts its element's sites in the structure's order.", "Our tests had no ²H. Where water or a CH₃, NH₃ or NH₄ group turns, a measured coupling is an average, and can be far smaller.", "The remaining notes are on the crystal's structure and ground state.", "In a crystal of molecules, the gap in r²SCAN+rVV10 was typically 35 to 45% narrower than by G₀W₀ in our tests."], "structure": {"cell": {"a": 9.603, "b": 7.061, "c": 11.358, "beta": 109.79}, "sites": [["C", "4e", 0.0489, 0.1927, 0.4292], ["C", "4e", 0.0977, 0.7461, 0.0776], ["C", "4e", 0.1755, 0.2466, 0.0229], ["C", "4e", 0.2296, 0.7061, 0.1635], ["C", "4e", 0.2813, 0.0741, 0.4056], ["C", "4e", 0.3075, 0.1871, 0.5089], ["H", "4e", 0.101, 0.6642, 0.5006], ["H", "4e", 0.171, 0.1584, 0.0995], ["H", "4e", 0.361, 0.0051, 0.3719], ["H", "4e", 0.417, 0.2212, 0.5725], ["S", "4e", 0.0965, 0.0488, 0.3248], ["Br", "4e", 0.2573, 0.5508, 0.3042], ["Br", "4e", 0.4063, 0.6907, 0.6526]], "relaxed_in": "r²SCAN+rVV10", "starting_structure": "a measured one from the Crystallography Open Database"}, "values": {"sites": {"C1": {"Vzz_1e21_V_per_m2": -1.9, "asymmetry": 0.48}, "C2": {"Vzz_1e21_V_per_m2": 1.88, "asymmetry": 0.31}, "C3": {"Vzz_1e21_V_per_m2": 2.2, "asymmetry": 0.2}, "C4": {"Vzz_1e21_V_per_m2": 3.75, "asymmetry": 0.18}, "C5": {"Vzz_1e21_V_per_m2": -2.27, "asymmetry": 0.02}, "C6": {"Vzz_1e21_V_per_m2": 2.22, "asymmetry": 0.08}, "H1": {"Vzz_1e21_V_per_m2": 2.77, "asymmetry": 0.09, "isotope": "2H", "quadrupole_coupling_size_MHz": 0.191, "highest_NQR_line_MHz": 0.148}, "H2": {"Vzz_1e21_V_per_m2": 2.9, "asymmetry": 0.07, "isotope": "2H", "quadrupole_coupling_size_MHz": 0.201, "highest_NQR_line_MHz": 0.154}, "H3": {"Vzz_1e21_V_per_m2": 2.95, "asymmetry": 0.08, "isotope": "2H", "quadrupole_coupling_size_MHz": 0.204, "highest_NQR_line_MHz": 0.157}, "H4": {"Vzz_1e21_V_per_m2": 2.92, "asymmetry": 0.06, "isotope": "2H", "quadrupole_coupling_size_MHz": 0.202, "highest_NQR_line_MHz": 0.154}, "S": {"Vzz_1e21_V_per_m2": 16.4, "asymmetry": 0.48, "isotope": "33S", "quadrupole_coupling_size_MHz": 27.6, "highest_NQR_line_MHz": 14.3}, "Br1": {"Vzz_1e21_V_per_m2": 76.6, "asymmetry": 0.08, "Vzz_axis": "towards a neighbouring C", "isotope": "79Br", "quadrupole_coupling_size_MHz": 572, "highest_NQR_line_MHz": 286}, "Br2": {"Vzz_1e21_V_per_m2": 79.1, "asymmetry": 0.08, "Vzz_axis": "towards a neighbouring C", "isotope": "79Br", "quadrupole_coupling_size_MHz": 590, "highest_NQR_line_MHz": 295}}}, "ground_state": {"method": "r²SCAN+rVV10", "program": "dft", "energy_above_hull_meV_per_atom": 248, "magnetic_order": "none"}, "notes_on_the_results": {"notes": ["By Löwdin's projections, Br1's p orbital along the axis of Vzz holds 1.17 electrons, and the two across it 1.92 each on average; Br2's p orbital along the axis of Vzz holds 1.17 electrons, and the two across it 1.93 each on average. These counts move charge from anions to cations, so they compare only between sites with like neighbours, and to about 0.03 electron. In our tests such counts followed large changes of a gradient, but not always those of about 10%."]}, "run_times": {"this_property": ["r²SCAN+rVV10 single point with electric field gradients (52 atoms, 60 k-points): 20 s on 16 vCPUs (AMD EPYC).", "r²SCAN+rVV10 single point (52 atoms, 60 k-points): 25 s on 16 vCPUs (AMD EPYC).", "Together these used 12 vCPU-minutes."]}}